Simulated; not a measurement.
{"formula": "CaInGe", "space_group": "P-62m", "property": "relaxed structure and formation energy", "method": {"name": "r²SCAN", "program": "dft", "known_error": "On alloys and other crystals with few anions or none in our tests, it missed measured formation enthalpies by 0.05 eV per atom and volumes by 1.5% on average. Its competing phases and elements may have used any of our builds. Put on one zero, their energies agreed within 0.13 meV per atom in nine of ten, but about one magnetic run in fifty ended in another state."}, "notes": ["A learned potential took the relaxation's first steps, and DFT finished it. No distortion of lower symmetry was looked for, except any that an order of spins or orbitals brings, so the crystal may be unstable against one.", "The hull is built from a list of measured and predicted phases of these elements, in the same method. Most of those were relaxed by a learned potential and then loosely by DFT, which in a few left the potential's cell as it was.", "The states at the Fermi level are averaged over about 0.1 eV.", "A label such as Ge1 counts that element's sites, in the structure's order.", "The formation energy is relative to fcc Ca, tetragonal In and diamond Ge."], "structure": {"cell": {"a": 7.471, "c": 4.564}, "sites": [["Ca", "3f", 0.4037, 0, 0], ["In", "3g", 0.7477, 0, 0.5], ["Ge", "1a", 0, 0, 0], ["Ge", "2d", "1/3", "2/3", 0.5]], "relaxed_in": "r²SCAN", "before_relaxation": {"source": "a calculated one from the Open Quantum Materials Database", "space_group": "P-62m", "cell": {"a": 7.552, "c": 4.575}, "sites": [["Ca", "3f", 0.4041, 0, 0], ["In", "3g", 0.7468, 0, 0.5], ["Ge", "1a", 0, 0, 0], ["Ge", "2d", "1/3", "2/3", 0.5]]}}, "values": {"formation_energy_eV_per_atom": -0.514, "energy_above_hull_meV_per_atom": 63, "cohesive_energy_eV_per_atom": 3.3, "band_gap_eV": 0.0, "states_at_fermi_level_per_eV_per_atom": 0.37, "unenhanced_sommerfeld_coefficient_mJ_per_K2_per_mol_of_atoms": 0.88, "density_g_per_cm3": 5.14, "volume_Å3_per_atom": 24.51, "magnetic_order": "none", "dimensions_of_bonding": 3, "is_polar": false, "nearest_neighbours_Å": {"In–Ge": 2.84, "Ca–Ge": 3.02}, "neighbours": {"Ca": "5 Ge (1 at 3.02 and 4 at 3.22 Å) and 6 In (2 at 3.44 and 4 at 3.49 Å)", "In": "4 Ge (2 at 2.84 and 2 at 2.96 Å), 2 In at 3.27 Å and 6 Ca (2 at 3.44 and 4 at 3.49 Å)", "Ge1": "6 In at 2.96 Å and 3 Ca at 3.02 Å", "Ge2": "3 In at 2.84 Å and 6 Ca at 3.22 Å"}, "shortest_distances_of_other_pairs_Å": {"Ca–Ca": 3.94}, "lowest_mixture_of_other_formulas": [{"formula": "CaGe2", "space_group": "R-3m", "share_of_atoms": 0.5, "formation_energy_eV_per_atom": -0.56, "structure_is_from": "the Materials Project"}, {"formula": "CaIn2", "space_group": "P6_3/mmc", "share_of_atoms": 0.5, "formation_energy_eV_per_atom": -0.594, "structure_is_from": "the Materials Project"}], "energy_above_that_mixture_meV_per_atom": 63}, "notes_on_the_results": {"notes": ["Another structure of this formula, one built by analogy with a form of CaGaGe, in space group P6_3/mmc, lies 15 meV per atom below the crystal. That structure has a formation energy of −0.529 eV per atom and 25.2 Å³ per atom, and is listed with 12 atoms in its primitive cell. On its own mesh of k-points, that structure's gap is zero in r²SCAN.", "No moments survive from a start with parallel spins."]}, "run_times": {"relaxation_and_ground_state": ["The learned potential PET-MAD, first guess at the structure, which DFT may not use (9 atoms): 15 s on 4 vCPUs (AMD EPYC).", "r²SCAN single point, 4 runs (9 atoms): from 12 s (45 k-points, spin-polarised) to 23 s (200 k-points, spin-polarised, light settings) on 4 vCPUs (Intel Xeon), summing to 70 s.", "r²SCAN relaxation (9 atoms, 200 k-points, 4 steps): 23 s on 4 vCPUs (Intel Xeon).", "r²SCAN relaxation (9 atoms, 539 k-points, 4 steps): 11 s on 16 vCPUs (Intel Xeon).", "r²SCAN single point with band energies (9 atoms, 243 k-points, bands at 116 k-points): 17 s on 16 vCPUs (Intel Xeon).", "Together these used 15 vCPU-minutes."]}}